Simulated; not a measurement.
{"formula": "CaIr4Bi12", "space_group": "Im-3", "property": "orbital make-up of the electronic states", "method": {"name": "r²SCAN+rVV10, with Löwdin's projections of the states", "program": "our DFT code", "known_error": "In our tests on 61 crystals, our DFT code and VASP agreed within 0.05 eV on a centre and 1 point on a share nine times in ten, but another choice of orbitals often changes a share by 10 to 60% of itself, and typically moves a centre by 0.1 eV, or by 0.3 for an early metal's d and 0.7 for a metal's p."}, "notes": ["Our DFT code projects the states on free atoms' orbitals, made orthogonal by Löwdin's method, and our own script averages over energy, so counts and shares are approximate.", "A shell's centre is the mean energy of the middle 80% of its filled states, over all its element's atoms, and its marks are the means around their 10% and 90% points. Its count includes its share of the bonds, so a formally empty shell has one too.", "Energies are from the Fermi level, and states are counted down to −12 eV, or −17 for Bi 6s and Bi 6p. A shell may have gaps between its marks, so its centre is a mean and needn't be a level. Weight in a distant band can pull a mark far out, and the centre too.", "Densities of states are of both spins, and are converged to about 5%, except beside narrow peaks and in dips. Those at the Fermi level are averaged over about 0.1 eV, so beside a steep edge they take in its tail.", "The rest of the states lies in shells that aren't named, such as most elements' outer s, or in no orbital, as between the atoms. Most metals' empty p shells aren't projected on, so their neighbours' counts and shares take in part of that weight.", "The empty d shell of Ca is projected on for the shares, and not for the counts.", "The d shell of Ca is wide enough to take in part of the neighbours' states, so its weight at the Fermi level can be too high.", "These states are calculated without spin–orbit coupling, which would split Bi 6p and Ir 5d."], "structure": {"cell": {"a": 9.752}, "sites": [["Ca", "2a", 0, 0, 0], ["Ir", "8c", 0.25, 0.25, 0.25], ["Bi", "24g", 0, 0.1574, 0.335]], "relaxed_in": "r²SCAN+rVV10", "starting_structure": "a calculated one from the Alexandria database"}, "values": {"filled_shells": {"Ir 5d": {"electrons_per_atom": 8.1, "centre_eV": -3.06, "lower_mark_eV": -4.8, "upper_mark_eV": -1.6}, "Bi 6s": {"electrons_per_atom": 1.8, "centre_eV": -11.42, "lower_mark_eV": -12.9, "upper_mark_eV": -7.1}, "Bi 6p": {"electrons_per_atom": 3.2, "centre_eV": -3.37, "lower_mark_eV": -6.8, "upper_mark_eV": -1.2}}, "states_at_the_fermi_level_per_eV_per_atom": 0.27, "mean_states_per_eV_per_atom_in_ranges_from_the_fermi_level": {"−1.5 to 0 eV": 0.41, "−0.3 to 0 eV": 0.2, "0 to 0.3 eV": 0.52, "0 to 1.5 eV": 0.48}, "shares_at_the_fermi_level_percent": {"Bi 6p": 46, "Ir 5d": 30, "Bi 6s": 12, "Ca 3d": 3, "the rest": 9}, "states_at_the_fermi_level_per_eV_per_atom_of_its_element": {"Ca 3d": 0.13, "Ir 5d": 0.34, "Bi 6s": 0.044, "Bi 6p": 0.17}}, "ground_state": {"method": "r²SCAN+rVV10", "program": "our DFT code", "energy_above_hull_meV_per_atom": 21, "magnetic_order": "none"}, "notes_on_the_results": {"notes": ["Within 1.5 eV of the Fermi level the density of states, per eV and atom and averaged over about 0.1 eV, is highest (0.84) at −1.10 eV. Within 1.5 eV of the Fermi level it is lowest (0.024) at −0.65 eV."]}, "run_times": {"this_property": ["Our DFT code, r²SCAN+rVV10 single point with density of states, 2 runs (17 atoms, 5×5×5 k-mesh, 10×10×10 k-mesh for the density of states): 29 to 40 s each on 16 vCPUs.", "Of these, the runs added for the analysis of the shells (methods run: r²SCAN+rVV10) used 7.7 vCPU-minutes.", "Of these, the runs added for the analysis of the Fermi level (methods run: r²SCAN+rVV10) used 11 vCPU-minutes.", "A calculation may also rest on runs that weren't added for it."]}}